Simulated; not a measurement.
{"material": "ScPd₂Ga on N-terminated diamond(001)", "family": "contacts to diamond", "design": {"semiconductor": "diamond", "face": "(001)", "contact": "ScPd2Ga", "termination": "N"}, "name": "ScPd₂Ga on N-terminated diamond(001)", "semiconductor": "diamond", "semiconductor_face": "(001)", "contact": "ScPd2Ga", "contact_structure": "relaxed from COD 1523491", "contact_space_group": "Fm-3m", "spin": "none, so any magnetic order is left out", "terminating_element": "N", "segregated_element": null, "method": "Periodic cells of alternating semiconductor and contact, each with two interfaces and its own orientation of the contact, which takes the strain. The learned potential PET-MAD chose each cell's endings and arrangement. Our DFT code then relaxed all but the semiconductor's middle in r²SCAN (PAW, 480 eV). A barrier joins r²SCAN's Fermi level to the bulk's HSE06 band edges through the electrostatic potential in that middle, with spin–orbit coupling in the valence edge. It and the interface energy are means of the cell's two interfaces. The interface energy is against the bulk semiconductor and the strained contact, whose strain energy is the learned potential's, at the chemical potentials given, which are in the middle of any range that is left free, and against the pure element for any added atoms. That with no reservoir has each cell at the potentials that favour it least, of those that the two crystals allow. A relaxation has settled once its forces are under 0.12 eV/Å and the next step promises under 0.03 eV, or once they are under 0.35 eV/Å and two steps have gained under 0.03 eV.", "check_against_measurements": {"summary": "This method failed its comparison with measurements on such contacts. Against published hole barriers of 38 contacts on bare or terminated diamond, it was 0.62 eV off (root mean square), and 0.31 eV too high on average. The difference between two contacts or terminations was 0.66 eV off, which ties with the 0.67 eV of predicting none. Compounds and interface energies are unchecked. That comparison came before terminated faces were made to keep their order, and a rerun of most of those cases was no better. The calculated gap is 5.30 eV, against a measured 5.47 (as quoted by Baumann and Nemanich, Journal of Applied Physics 83, 2072, 1998). So these values are this method's, and aren't known to be a real contact's.", "properties": {}}, "notes": ["with one cell, the barrier is that of the arrangement found, and another search could give a different one", "every interface is clean and at 0 K; the search lets the outer 3 to 4 Å of each crystal mix, which for a reactive metal can take up most or all of the contact, as that may be only 11 Å thick", "the search is short and can miss the lowest arrangement, and the barriers have no image lowering or band bending", "the k-mesh is shifted to leave out the zone's centre, so states at a band's very edge aren't sampled; a negative barrier means that the Fermi level lies in the band, and its size is rough", "VASP supplied the band edges' small steps from the k-mesh to the true extrema, and the spin–orbit shift", "each face has one terminating atom for each of its outer atoms, and the search favoured arrangements that keep that layer on it under the contact"], "electron_barrier_eV": 3.3, "hole_barrier_eV": 1.99, "hse06_band_gap_eV": 5.3, "interface_energy_J_per_m2": 3.03, "interface_energy_with_no_reservoir_J_per_m2": 3.45, "values_are": "means over the cells", "cells_without_a_result": 0, "barrier_standard_error_eV": 0.17, "barrier_standard_error_is": "from the 0.17 eV by which such a contact's cells usually scatter", "chemical_potentials_against_the_elements_eV": {"C": 0.0, "Sc": -1.2, "Pd": -0.6, "Ga": -1.2}, "cells": [{"contact_face": "(110)", "contact_strains_percent": [3.2, -2.7], "area_angstrom2": 57.1, "formula": "C153Ga10N18Pd23Sc12", "electron_barrier_eV": 3.3, "hole_barrier_eV": 1.99, "interface_energy_J_per_m2": 3.03, "k_mesh": [4, 4, 1], "largest_force_eV_per_angstrom": 0.22, "relaxation_settled": true, "thickest_mixed_layer_angstrom": 0.0, "contact_atoms": 45, "contact_atoms_over_3.6_angstrom_from_the_semiconductors": 32, "structure_from_the_learned_potential": {"lattice_angstrom": [[-7.553, 0.0, 0.0], [-2.518, -7.553, 0.0], [-3.853, -1.972, 30.316]], "species": ["Pd", "Pd", "Pd", "Ga", "Ga", "Sc", "Sc", "Pd", "Pd", "Pd", "Pd", "Sc", "Sc", "N", "N", "N", "N", "N", "N", "N", "N", "N", "C", "C", "C", "C", "C", "C", "C", "C", "C", "C", "C", "C", "C", "C", "C", "C", "C", "C", "C", "C", "C", "C", "C", "C", "C", "C", "C", "C", "C", "C", "C", "C", "C", "C", "C", "C", "C", "C", "C", "C", "C", "C", "C", "C", "C", "C", "C", "C", "C", "C", "C", "C", "C", "C", "C", "C", "C", "C", "C", "C", "C", "C", "C", "C", "C", "C", "C", "C", "C", "C", "C", "C", "C", "C", "C", "C", "C", "C", "C", "C", "C", "C", "C", "C", "C", "C", "C", "C", "C", "C", "C", "C", "C", "C", "C", "C", "C", "C", "C", "C", "C", "C", "C", "C", "C", "C", "C", "C", "C", "C", "C", "C", "C", "C", "C", "C", "C", "C", "C", "C", "C", "C", "C", "C", "C", "C", "C", "C", "C", "C", "C", "C", "C", "C", "C", "C", "C", "C", "C", "C", "C", "C", "C", "C", "C", "C", "C", "C", "C", "C", "C", "C", "C", "N", "N", "N", "N", "N", "N", "N", "N", "N", "Sc", "Ga", "Ga", "Sc", "Pd", "Pd", "Pd", "Pd", "Pd", "Pd", "Pd", "Ga", "Pd", "Ga", "Sc", "Sc", "Pd", "Pd", "Sc", "Sc", "Ga", "Ga", "Pd", "Pd", "Pd", "Pd", "Sc", "Sc", "Ga", "Ga", "Pd", "Pd"], "cartesian_positions_angstrom": [[-7.48, -3.269, -11.93], [-4.994, -7.407, -11.825], [-2.43, -5.229, -11.869], [-7.504, -6.2, -11.803], [-2.433, -2.581, -11.776], [-7.427, -0.513, -11.56], [-5.023, -4.502, -11.539], [-4.885, -1.621, -11.661], [-8.995, -6.521, -9.727], [-6.173, -6.196, -9.707], [-3.424, -3.862, -9.657], [-2.527, -1.157, -9.225], [-7.597, -3.747, -9.244], [-3.757, -2.511, -7.995], [-8.792, -5.038, -7.95], [-6.326, -2.484, -7.964], [-6.302, -0.06, -7.953], [-6.27, -7.548, -7.954], [-6.3, -4.971, -7.959], [-1.256, -2.488, -7.955], [-3.761, -5.075, -7.95], [-3.782, -7.539, -7.935], [-5.05, -2.519, -7.183], [-5.025, -0.02, -7.159], [-2.506, -5.045, -7.148], [-5.022, -5.013, -7.156], [-0.008, -0.01, -7.145], [-2.505, -2.538, -7.118], [-7.557, -5.051, -7.1], [-5.022, -7.532, -7.092], [-7.552, -2.486, -7.11], [-5.036, -3.765, -6.238], [-7.556, -6.313, -6.239], [-5.032, -1.271, -6.241], [-2.511, -3.784, -6.223], [-2.509, -6.296, -6.23], [-5.033, -6.273, -6.225], [-7.56, -3.767, -6.201], [-7.562, -1.252, -6.207], [-2.517, -1.261, -6.198], [-3.774, -3.771, -5.349], [-6.297, -1.257, -5.344], [-8.807, -6.308, -5.345], [-3.772, -6.282, -5.342], [-6.298, -3.777, -5.339], [-6.298, -6.294, -5.354], [-3.776, -1.25, -5.343], [-1.26, -3.784, -5.324], [-1.258, -1.253, -5.321], [-3.776, -5.027, -4.447], [-3.776, 0.009, -4.448], [-6.294, -5.039, -4.447], [-6.291, -0.001, -4.452], [-6.294, -2.517, -4.45], [-3.776, -2.512, -4.452], [-8.815, -5.047, -4.446], [-3.78, -7.544, -4.443], [-1.26, -2.519, -4.437], [-2.518, -5.036, -3.561], [-2.518, -2.518, -3.561], [-7.553, -5.036, -3.561], [-7.553, -2.518, -3.561], [-7.553, 0.0, -3.561], [-5.036, -5.036, -3.561], [-5.036, -2.518, -3.561], [-5.036, 0.0, -3.561], [-2.518, 0.0, -3.561], [-2.518, -3.777, -2.67], [-2.518, -1.259, -2.67], [-7.553, -3.777, -2.67], [-7.553, -1.259, -2.67], [-2.518, -6.294, -2.67], [-5.036, -3.777, -2.67], [-5.036, -1.259, -2.67], [-7.553, -6.294, -2.67], [-5.036, -6.294, -2.67], [-8.812, -6.294, -1.78], [-1.259, -3.777, -1.78], [-6.294, -6.294, -1.78], [-6.294, -3.777, -1.78], [-6.294, -1.259, -1.78], [-3.777, -6.294, -1.78], [-3.777, -3.777, -1.78], [-3.777, -1.259, -1.78], [-1.259, -1.259, -1.78], [-8.812, -5.036, -0.89], [-1.259, -2.518, -0.89], [-6.294, -5.036, -0.89], [-6.294, -2.518, -0.89], [-6.294, 0.0, -0.89], [-3.777, -5.036, -0.89], [-3.777, -2.518, -0.89], [-3.777, 0.0, -0.89], [-1.259, 0.0, -0.89], [-7.553, -7.553, 0.0], [-7.553, -5.036, 0.0], [-5.036, -7.553, 0.0], [-5.036, -5.036, 0.0], [-5.036, -2.518, 0.0], [-2.518, -7.553, 0.0], [-2.518, -5.036, 0.0], [-2.518, -2.518, 0.0], [-7.553, -2.518, 0.0], [-7.553, -6.294, 0.89], [-7.553, -3.777, 0.89], [-5.036, -6.294, 0.89], [-5.036, -3.777, 0.89], [-5.036, -1.259, 0.89], [-2.518, -6.294, 0.89], [-2.518, -3.777, 0.89], [-2.518, -1.259, 0.89], [-7.553, -1.259, 0.89], [-3.777, -1.259, 1.78], [-6.294, -6.294, 1.78], [-1.259, -1.259, 1.78], [-3.777, -6.294, 1.78], [-3.777, -3.777, 1.78], [-6.294, -1.259, 1.78], [-8.812, -6.294, 1.78], [-8.812, -3.777, 1.78], [-6.294, -3.777, 1.78], [-6.294, -7.553, 2.67], [-6.294, -5.036, 2.67], [-3.777, -7.553, 2.67], [-3.777, -5.036, 2.67], [-3.777, -2.518, 2.67], [-8.812, -7.553, 2.67], [-8.812, -5.036, 2.67], [-1.259, -2.518, 2.67], [-6.294, -2.518, 2.67], [-2.518, -2.518, 3.561], [-2.518, 0.0, 3.561], [-7.553, -2.518, 3.561], [-2.518, -7.553, 3.561], [-2.518, -5.036, 3.561], [-5.036, -2.518, 3.561], [-7.553, -7.553, 3.561], [-7.553, -5.036, 3.561], [-5.036, -5.036, 3.561], [-2.518, -1.26, 4.447], [-7.553, -3.781, 4.448], [-7.558, -6.294, 4.451], [-5.047, -3.773, 4.448], [-2.521, -6.295, 4.45], [-7.555, -1.258, 4.449], [-5.039, -1.256, 4.448], [-2.512, -3.776, 4.447], [-5.037, -6.293, 4.454], [-1.253, -1.255, 5.344], [-3.782, -3.781, 5.325], [-8.804, -3.778, 5.339], [-3.777, -1.261, 5.332], [-3.777, -6.29, 5.341], [-8.815, -6.291, 5.34], [-6.298, -6.294, 5.342], [-6.304, -1.254, 5.341], [-6.306, -3.781, 5.347], [-3.781, -2.52, 6.201], [-1.256, 0.007, 6.228], [-8.819, -5.029, 6.229], [-3.782, -5.031, 6.227], [-1.251, -2.513, 6.227], [-3.78, -0.009, 6.22], [-6.315, -2.514, 6.224], [-6.298, 0.0, 6.227], [-6.303, -5.038, 6.235], [-5.064, -2.524, 7.097], [-2.499, -2.516, 7.106], [-7.564, -5.054, 7.134], [-5.032, -0.026, 7.129], [-2.528, -5.028, 7.138], [-5.042, -7.553, 7.139], [-2.516, -7.537, 7.133], [-5.034, -5.047, 7.145], [-7.562, -2.522, 7.158], [-7.59, -6.332, 7.943], [-2.498, -6.274, 7.942], [-2.545, -3.754, 7.942], [-5.014, -1.293, 7.945], [-5.028, -3.785, 7.946], [-5.011, -6.304, 7.949], [-2.532, -1.249, 7.956], [-7.566, -3.794, 7.975], [-7.571, -1.238, 7.979], [-3.775, -2.513, 9.229], [-6.303, -4.043, 9.554], [-1.284, -0.958, 9.601], [-8.82, -6.326, 9.651], [-6.189, -6.565, 9.712], [-6.266, -1.385, 9.775], [-1.342, -3.677, 9.849], [-3.729, -5.6, 10.01], [-4.938, -3.354, 11.635], [-2.548, -1.612, 11.723], [-7.465, -5.261, 11.876], [-4.946, -0.577, 11.811], [-10.074, -7.491, 11.883], [-2.509, -4.481, 11.969], [-7.533, -2.584, 11.948], [-4.992, -6.322, 12.116], [-6.309, -7.597, 14.134], [-8.702, -3.74, 14.156], [-8.74, -6.44, 14.042], [-3.695, -2.647, 14.068], [-1.239, -0.768, 14.136], [-6.197, -4.438, 14.141], [-6.286, -1.659, 14.204], [-3.644, -5.317, 14.264], [-10.075, -7.318, 16.329], [-4.992, -3.437, 16.35], [-5.077, -6.325, 16.258], [-7.614, -2.618, 16.378], [-5.084, -0.696, 16.416], [-2.461, -4.368, 16.418], [-2.58, -1.524, 16.421], [-7.641, -5.478, 16.412]]}, "structure_relaxed_in_r2scan": {"lattice_angstrom": [[-7.553, 0.0, 0.0], [-2.518, -7.553, 0.0], [-3.874, -1.925, 30.443]], "species": ["Pd", "Pd", "Pd", "Ga", "Ga", "Sc", "Sc", "Pd", "Pd", "Pd", "Pd", "Sc", "Sc", "N", "N", "N", "N", "N", "N", "N", "N", "N", "C", "C", "C", "C", "C", "C", "C", "C", "C", "C", "C", "C", "C", "C", "C", "C", "C", "C", "C", "C", "C", "C", "C", "C", "C", "C", "C", "C", "C", "C", "C", "C", "C", "C", "C", "C", "C", "C", "C", "C", "C", "C", "C", "C", "C", "C", "C", "C", "C", "C", "C", "C", "C", "C", "C", "C", "C", "C", "C", "C", "C", "C", "C", "C", "C", "C", "C", "C", "C", "C", "C", "C", "C", "C", "C", "C", "C", "C", "C", "C", "C", "C", "C", "C", "C", "C", "C", "C", "C", "C", "C", "C", "C", "C", "C", "C", "C", "C", "C", "C", "C", "C", "C", "C", "C", "C", "C", "C", "C", "C", "C", "C", "C", "C", "C", "C", "C", "C", "C", "C", "C", "C", "C", "C", "C", "C", "C", "C", "C", "C", "C", "C", "C", "C", "C", "C", "C", "C", "C", "C", "C", "C", "C", "C", "C", "C", "C", "C", "C", "C", "C", "C", "C", "N", "N", "N", "N", "N", "N", "N", "N", "N", "Sc", "Ga", "Ga", "Sc", "Pd", "Pd", "Pd", "Pd", "Pd", "Pd", "Pd", "Ga", "Pd", "Ga", "Sc", "Sc", "Pd", "Pd", "Sc", "Sc", "Ga", "Ga", "Pd", "Pd", "Pd", "Pd", "Sc", "Sc", "Ga", "Ga", "Pd", "Pd"], "cartesian_positions_angstrom": [[-7.484, -3.292, -11.984], [-4.985, -7.373, -11.874], [-2.438, -5.243, -11.909], [-7.507, -6.181, -11.826], [-2.408, -2.58, -11.762], [-7.431, -0.538, -11.652], [-5.022, -4.464, -11.565], [-4.864, -1.522, -11.709], [-8.98, -6.606, -9.821], [-6.139, -6.136, -9.774], [-3.373, -3.904, -9.693], [-2.604, -1.156, -9.245], [-7.637, -3.75, -9.263], [-3.75, -2.527, -8.002], [-8.794, -5.057, -7.962], [-6.331, -2.455, -7.972], [-6.305, -0.091, -7.975], [-6.273, -7.548, -7.952], [-6.313, -4.97, -7.974], [-1.262, -2.488, -7.966], [-3.764, -5.111, -7.97], [-3.804, -7.514, -7.947], [-5.047, -2.515, -7.188], [-5.033, -0.019, -7.164], [-2.511, -5.054, -7.154], [-5.028, -5.019, -7.165], [-0.014, -0.013, -7.158], [-2.512, -2.541, -7.125], [-7.559, -5.063, -7.117], [-5.032, -7.525, -7.097], [-7.554, -2.482, -7.113], [-5.036, -3.766, -6.252], [-7.551, -6.312, -6.23], [-5.029, -1.268, -6.247], [-2.508, -3.789, -6.231], [-2.512, -6.304, -6.238], [-5.043, -6.276, -6.223], [-7.562, -3.777, -6.218], [-7.564, -1.25, -6.212], [-2.518, -1.263, -6.21], [-3.774, -3.78, -5.355], [-6.292, -1.258, -5.348], [-8.811, -6.303, -5.348], [-3.776, -6.287, -5.35], [-6.297, -3.775, -5.352], [-6.296, -6.295, -5.34], [-3.778, -1.265, -5.344], [-1.259, -3.782, -5.332], [-1.263, -1.254, -5.329], [-3.776, -5.036, -4.452], [-3.777, -0.003, -4.449], [-6.296, -5.034, -4.451], [-6.292, -0.002, -4.451], [-6.292, -2.519, -4.453], [-3.778, -2.523, -4.453], [-8.811, -5.043, -4.448], [-3.778, -7.546, -4.447], [-1.26, -2.517, -4.445], [-2.518, -5.036, -3.561], [-2.518, -2.518, -3.561], [-7.553, -5.036, -3.561], [-7.553, -2.518, -3.561], [-7.553, 0.0, -3.561], [-5.036, -5.036, -3.561], [-5.036, -2.518, -3.561], [-5.036, 0.0, -3.561], [-2.518, 0.0, -3.561], [-2.518, -3.777, -2.67], [-2.518, -1.259, -2.67], [-7.553, -3.777, -2.67], [-7.553, -1.259, -2.67], [-2.518, -6.294, -2.67], [-5.036, -3.777, -2.67], [-5.036, -1.259, -2.67], [-7.553, -6.294, -2.67], [-5.036, -6.294, -2.67], [-8.812, -6.294, -1.78], [-1.259, -3.777, -1.78], [-6.294, -6.294, -1.78], [-6.294, -3.777, -1.78], [-6.294, -1.259, -1.78], [-3.777, -6.294, -1.78], [-3.777, -3.777, -1.78], [-3.777, -1.259, -1.78], [-1.259, -1.259, -1.78], [-8.812, -5.036, -0.89], [-1.259, -2.518, -0.89], [-6.294, -5.036, -0.89], [-6.294, -2.518, -0.89], [-6.294, 0.0, -0.89], [-3.777, -5.036, -0.89], [-3.777, -2.518, -0.89], [-3.777, 0.0, -0.89], [-1.259, 0.0, -0.89], [-7.553, -7.553, 0.0], [-7.553, -5.036, 0.0], [-5.036, -7.553, 0.0], [-5.036, -5.036, 0.0], [-5.036, -2.518, 0.0], [-2.518, -7.553, 0.0], [-2.518, -5.036, 0.0], [-2.518, -2.518, 0.0], [-7.553, -2.518, 0.0], [-7.553, -6.294, 0.89], [-7.553, -3.777, 0.89], [-5.036, -6.294, 0.89], [-5.036, -3.777, 0.89], [-5.036, -1.259, 0.89], [-2.518, -6.294, 0.89], [-2.518, -3.777, 0.89], [-2.518, -1.259, 0.89], [-7.553, -1.259, 0.89], [-3.777, -1.259, 1.78], [-6.294, -6.294, 1.78], [-1.259, -1.259, 1.78], [-3.777, -6.294, 1.78], [-3.777, -3.777, 1.78], [-6.294, -1.259, 1.78], [-8.812, -6.294, 1.78], [-8.812, -3.777, 1.78], [-6.294, -3.777, 1.78], [-6.294, -7.553, 2.67], [-6.294, -5.036, 2.67], [-3.777, -7.553, 2.67], [-3.777, -5.036, 2.67], [-3.777, -2.518, 2.67], [-8.812, -7.553, 2.67], [-8.812, -5.036, 2.67], [-1.259, -2.518, 2.67], [-6.294, -2.518, 2.67], [-2.518, -2.518, 3.561], [-2.518, 0.0, 3.561], [-7.553, -2.518, 3.561], [-2.518, -7.553, 3.561], [-2.518, -5.036, 3.561], [-5.036, -2.518, 3.561], [-7.553, -7.553, 3.561], [-7.553, -5.036, 3.561], [-5.036, -5.036, 3.561], [-2.514, -1.258, 4.448], [-7.552, -3.779, 4.448], [-7.553, -6.294, 4.452], [-5.037, -3.777, 4.448], [-2.517, -6.295, 4.452], [-7.552, -1.257, 4.448], [-5.037, -1.258, 4.449], [-2.515, -3.778, 4.45], [-5.033, -6.294, 4.452], [-1.253, -1.254, 5.344], [-3.777, -3.776, 5.339], [-8.806, -3.778, 5.344], [-3.774, -1.256, 5.336], [-3.775, -6.291, 5.348], [-8.812, -6.295, 5.349], [-6.293, -6.294, 5.346], [-6.3, -1.258, 5.344], [-6.298, -3.781, 5.346], [-3.775, -2.514, 6.208], [-1.256, 0.004, 6.232], [-8.814, -5.035, 6.235], [-3.775, -5.03, 6.232], [-1.245, -2.515, 6.225], [-3.775, -0.003, 6.229], [-6.308, -2.52, 6.227], [-6.291, -0.002, 6.235], [-6.295, -5.038, 6.235], [-5.06, -2.52, 7.107], [-2.491, -2.513, 7.109], [-7.554, -5.04, 7.143], [-5.024, -0.024, 7.144], [-2.526, -5.016, 7.148], [-5.036, -7.545, 7.146], [-2.517, -7.541, 7.144], [-5.031, -5.04, 7.15], [-7.557, -2.517, 7.161], [-7.559, -6.322, 7.949], [-2.513, -6.273, 7.951], [-2.534, -3.738, 7.953], [-5.015, -1.293, 7.955], [-5.027, -3.774, 7.952], [-5.007, -6.293, 7.956], [-2.523, -1.249, 7.957], [-7.558, -3.798, 7.97], [-7.559, -1.235, 7.976], [-3.772, -2.511, 9.228], [-6.322, -3.994, 9.579], [-1.242, -1.013, 9.614], [-8.802, -6.321, 9.639], [-6.165, -6.511, 9.777], [-6.264, -1.438, 9.934], [-1.335, -3.602, 9.993], [-3.717, -5.653, 10.088], [-4.921, -3.42, 11.698], [-2.551, -1.593, 11.746], [-7.449, -5.27, 11.953], [-4.92, -0.57, 11.849], [-10.023, -7.431, 12.004], [-2.491, -4.518, 12.03], [-7.53, -2.572, 12.075], [-4.97, -6.322, 12.214], [-6.242, -7.687, 14.156], [-8.687, -3.809, 14.245], [-8.635, -6.446, 14.173], [-3.668, -2.696, 14.12], [-1.192, -0.718, 14.216], [-6.159, -4.412, 14.173], [-6.248, -1.621, 14.282], [-3.57, -5.372, 14.341], [-10.088, -7.255, 16.463], [-5.041, -3.448, 16.427], [-5.142, -6.29, 16.314], [-7.628, -2.538, 16.445], [-5.084, -0.627, 16.491], [-2.486, -4.282, 16.521], [-2.577, -1.458, 16.474], [-7.651, -5.344, 16.568]]}}], "notes_on_the_results": {"notes": ["the search could add or remove atoms at the chemical potentials given, as if from a reservoir, and the interface energy includes what that gained; had the two crystals been their only source, with pure elements left over, the same cells would give 3.45 J/m², or less if those elements reacted in turn"]}, "run_times": ["structure search with the learned potential PET-MAD (216 atoms): 1,258 s on 16 vCPUs (Intel Xeon).", "r²SCAN relaxation in our DFT code (216 atoms): 1,294 s on 16 vCPUs (Intel Xeon).", "r²SCAN single point in our DFT code (216 atoms): 1,038 s on 16 vCPUs (Intel Xeon)."]}